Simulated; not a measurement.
{"property": "binding energies and charge levels of a defect pair", "host": "germanium", "formula": "Ge", "space_group": "Fd-3m", "defect": "B on a site of Ge next to Sn on a site of Ge", "symbol": "B_Ge–Sn_Ge", "method": "The defects' values and the gaps are calculated by DFT, and not measured. The main ones are the hybrid HSE06's, with r²SCAN's beside them where those were obtained. The program is the DFT code, a plane-wave PAW code, at 420 eV, with one mean-value k-point in each supercell. In every functional the cell is held at r²SCAN's lattice, and the host's sites and the distances between them are r²SCAN's. At each charge r²SCAN relaxed many starts in the small cell (sites, bonds made or broken, spins and random moves), and the best of those in the main cell. HSE06 then relaxed the best few at the charges that might be stable, with further starts where a carrier might settle on one atom. In the main cell the lowest states' energies add r²SCAN's change from that k-point to a 2×2×2 mesh. Charged cells have Kumagai and Oba's correction (Phys. Rev. B 89, 195205), by our own code, with the static permittivity. Band edges are the perfect crystal's in the same functional, a hybrid's from a coarse mesh plus r²SCAN's change to a fine one, and they aren't shifted to the measured gap. As a check of the size, r²SCAN's lowest structures were relaxed again in the large cell. There is no spin–orbit coupling, dispersion term or vibrational energy. Each run's spin is collinear and fixed. Open shells with no net spin were tried only on dangling bonds in a covalent crystal, or where some moments had turned over by themselves. Holes on separate anions were mostly tried only with parallel spins, so their net spin is undecided.", "known_error": "Against 60 measured levels of pairs, most of them in Si and none a deep one in an oxide, this method's HSE06 missed by 0.09 eV on average and by at most 0.42, so close levels or spins may be in the wrong order, and 14 of the 60 came out metastable or at or beyond a band's edge. Against 18 measured binding energies HSE06 missed by 0.21 eV on average and by at most 0.74, nearly always binding too strongly. Other functionals' values weren't checked against measurements. Levels in wide-gap oxides and nitrides are probably less sure, since they move with the share of exact exchange. The large cell moved about 95% of r²SCAN's levels and bindings by 0.09 eV or less, though it tends to move a layered host's further. Searching 61 defects again, with three times the random moves, found a lower state in HSE06 for 5 of them, by 0.2 to 0.5 eV, and at 7 of 183 stable charges.", "definitions": "The two parts are nearest neighbours of their kinds of site, and an interstitial lies beside its partner or on an atom beside it. A binding energy is the separate parts' energy less the pair's, so it's positive where they attract. At a fixed charge the parts share it in the cheapest way that their counted states allow, which may leave a hole (h⁺) or an electron (e⁻) to the crystal. At a given Fermi level each has its own stable charge, and electrons come and go at that level. A neutral defect is the lowest of its neutral state and its charged ones with their carriers given to the crystal, at the band's edge or self-trapped. Each charge has the lowest sites, shape and spin that were found for it, so a level may join states on unlike sites. Levels are thermodynamic. Stable charges, structures and unlabelled values are HSE06's. A level at or just beyond an edge is of a localised state, and may lie inside the real gap, above all where HSE06's is too narrow. Another functional's values are for the same charges, from its own valence band, and may lie outside its own gap. They're left out where no such state was obtained in it, or its lowest isn't counted. A state isn't counted if a carrier has over 30% of its weight spread on the far half of the atoms, so shallow, hydrogen-like levels are missing, and such a donor or acceptor shows as charged across the gap. Nor is one in which the host breaks down at an extreme charge, by joining its anions with more holes than the parts bring or by further atoms leaving their sites, though most that have a milder charge's shape do count, as do most pairs with v_O at +2. Such states weren't searched in full. A state's energy is its cell's less the perfect cell's, with its electrons exchanged at the valence band's top and no reservoir for its atoms. Its nearest atoms are in Å from its middle. An atom's moment is the spin in its share of the cell, which can be a neighbour's dangling bond's. A small v is a vacancy.", "notes_with_values_in_HSE06_unless_they_name_another_method": [], "band_gap_eV": {"HSE06": 0.75, "r2SCAN": 0.35}, "binding_energies": {"at_fixed_charge": [{"reaction": "B_Ge(-1) + Sn_Ge(0) → B_Ge–Sn_Ge(-1)", "binding_eV": {"HSE06": 0.14, "r2SCAN": 0.15, "r2SCAN_in_the_large_cell": 0.14}}], "by_fermi_level_in_HSE06": [{"fermi_level": "the valence band's top", "reaction": "B_Ge(-1) + Sn_Ge(0) → B_Ge–Sn_Ge(-1)", "binding_eV": {"HSE06": 0.14}}, {"fermi_level": "mid-gap", "reaction": "B_Ge(-1) + Sn_Ge(0) → B_Ge–Sn_Ge(-1)", "binding_eV": {"HSE06": 0.14}}, {"fermi_level": "the conduction band's bottom", "reaction": "B_Ge(-1) + Sn_Ge(0) → B_Ge–Sn_Ge(-1)", "binding_eV": {"HSE06": 0.14}}], "between_neutral_defects_in_HSE06": {"binding_eV": {"HSE06": 0.14}, "with_their_carriers_in_the_crystal": ["B_Ge–Sn_Ge(-1)", "B_Ge(-1)"]}, "further_apart_in_r2SCAN": {"charge": -1, "about": "Some pairings beyond nearest neighbours, on the nearest pair's kinds of site, each relaxed once at its spin, with no search. A negative energy means that it's bound more strongly.", "pairings": [{"sites_apart_Å": 4.01, "energy_above_the_nearest_pair_eV": {"r2SCAN": 0.1}}, {"sites_apart_Å": 4.71, "energy_above_the_nearest_pair_eV": {"r2SCAN": 0.15}}, {"sites_apart_Å": 5.68, "energy_above_the_nearest_pair_eV": {"r2SCAN": 0.13}}]}}, "stable_charges_in_HSE06": [-1], "charge_transition_levels": [], "parts_alone": {"B_Ge": {"stable_charges_in_HSE06": [-1], "charge_transition_levels": []}, "Sn_Ge": {"stable_charges_in_HSE06": [0], "charge_transition_levels": []}}, "states": [{"method": "HSE06, with r²SCAN's change to the finer mesh in its energy", "charge": -1, "stable_for_fermi_levels_eV": [0.0, 0.75], "net_spin_μB": 0, "structure": "One B lies on a 4-fold site of Ge, with 3 Ge at 2.13 Å and 1 Sn at 2.30 Å. One Sn lies 0.31 Å from a 4-fold site of Ge, with 1 B at 2.30 Å and 3 Ge at 2.62 Å. Those two atoms are 2.30 Å apart.", "energy_eV": {"HSE06": 2408.577}, "of_which_Kumagai_Oba_correction_eV": 0.081, "nearest_atoms": ["B 0.66 0.66 -0.66", "Sn -0.66 -0.66 0.66", "Ge -0.65 1.85 -1.85", "Ge 1.85 -0.65 -1.85", "Ge 1.85 1.85 0.65", "Ge -2.28 -2.28 -0.62", "Ge 0.62 -2.28 2.28", "Ge -2.28 0.62 2.28"]}], "search": {"charges_tried": [-3, -2, -1, 0, 1], "r2SCAN_relaxations_in_the_small_cell": 201, "r2SCAN_relaxations_in_the_main_cell": 5, "HSE06_relaxations": 1}, "host_crystal": {"lattice": "relaxed in r²SCAN", "primitive_cell_Å": ["0.0000 2.8377 -2.8377", "-2.8373 -2.8377 0.0000", "0.0000 2.8377 2.8377"], "atoms_Å": ["Ge -2.1280 0.7094 -2.1283", "Ge -0.7093 2.1283 2.1283"], "static_permittivity_in_r2SCAN_xx_yy_zz": [17.6, 17.6, 17.6], "supercells": {"small": {"atoms": 64, "nearest_image_Å": 11.3}, "main": {"atoms": 216, "nearest_image_Å": 17.0, "matrix": [[3, 6, 3], [3, 0, 3], [3, 0, -3]], "k_point": [0.23, -0.23, -0.25]}, "large": {"atoms": 440, "nearest_image_Å": 23.7}}}, "run_times": ["search of many r²SCAN relaxations, four at a time, in the small cell, 8 runs (64 atoms): 558 to 2,197 s each on 16 vCPUs (AMD EPYC, Intel Xeon).", "r²SCAN relaxation, in the main cell: 79 s on 32 vCPUs (AMD EPYC).", "r²SCAN relaxation, in the main cell, 8 runs: 6 to 10 s each on one H100.", "HSE06 band edges, in the primitive cell (2 atoms): 10 s on 32 vCPUs (AMD EPYC).", "r²SCAN band edges, in the primitive cell, 2 runs (2 atoms): 6 to 20 s each on 32 vCPUs (AMD EPYC).", "HSE06 relaxation, in the main cell, 2 runs: 16 to 19 s each on one H100.", "r²SCAN single point, in the main cell on 2×2×2 k-points: 239 s on 32 vCPUs (AMD EPYC).", "r²SCAN single point, in the main cell on 2×2×2 k-points, 5 runs: 10 to 11 s each on one H100.", "r²SCAN single point, in the main cell: 5 s on one H100.", "r²SCAN relaxation, in the large cell, 2 runs: 14 to 17 s each on one H100."]}